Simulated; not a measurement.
{"formula": "Sc3RuC4", "space_group": "Immm", "property": "Bader charges", "method": {"name": "r²SCAN, with Bader's analysis of the density", "program": "our DFT code", "known_error": "In our tests on over 100 crystals, our DFT code's and VASP's mean charges of an element differed by 0.01 e in the median, and by about 0.3 e at most, in perchlorates, where our DFT code's match a calculation with all the electrons."}, "notes": ["A Bader charge is not an oxidation state: in a salt it's usually smaller, and in an alloy it also counts how the atoms share the space.", "Our own script averages the atoms' charges, and gives any maximum of the density on a bond between two like atoms of a non-metal or metalloid to those atoms.", "Electrons between the atoms, as in an electride, count as an atom's unless the density has a maximum there."], "structure": {"cell": {"a": 3.31, "b": 4.496, "c": 12.367}, "sites": [["Sc", "2a", 0, 0, 0], ["Sc", "4j", 0.5, 0, 0.3106], ["Ru", "2c", 0.5, 0.5, 0], ["C", "8l", 0, 0.3416, 0.3705]], "relaxed_in": "r²SCAN", "starting_structure": "a measured one from the Crystallography Open Database"}, "values": {"mean_charges_e": {"Sc": 1.68, "Ru": -0.16, "C": -1.22}, "mean_basin_volumes_Å3": {"Sc": 9.4, "Ru": 16.3, "C": 11.9}}, "ground_state": {"method": "r²SCAN", "program": "our DFT code", "energy_above_hull_meV_per_atom": 0, "magnetic_order": "none"}, "run_times": {"this_property": ["Our DFT code, r²SCAN single point with Bader charges (8 atoms, 960 k-points): 15 s on 4 vCPUs (AMD EPYC)."]}}